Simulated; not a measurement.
{"formula": "ErTmW2N6", "space_group": "C2/c", "property": "relaxed structure and formation energy", "method": {"name": "r²SCAN", "program": "our DFT code", "known_error": "On compounds of trivalent lanthanides with 4f in the core in our tests, it missed measured volumes by 1.5% and five formation enthalpies by 0.1 eV per atom on average. Its competing phases and elements may have used any of our builds. Put on one zero, their energies agreed within 0.13 meV per atom in nine of ten, but about one magnetic run in fifty ended in another state."}, "notes": ["A learned potential took the relaxation's first steps, and DFT finished it. No distortion of lower symmetry was looked for, except any that an order of spins or orbitals brings, so the crystal may be unstable against one.", "The values with spin–orbit coupling rest on a further run, with no atom moved. All the others leave it out. In our tests on six compounds, our DFT code and VASP differed by 0.01 eV per atom on average in the coupling's effect on the formation energy.", "The hull is built from a list of measured and predicted phases of these elements, in the same method. Most of those were relaxed by a learned potential and then loosely by DFT, which in a few left the potential's cell as it was.", "A label such as N1 counts that element's sites, in the structure's order.", "Our list of phases has no other structure of this formula, so none was compared.", "Er and Tm are calculated as trivalent, with their 4f electrons held in the core, so those moments and levels are left out. Their PAW files are pslibrary's, regenerated with an added f projector that was set by agreement with VASP.", "Holding 4f in the core leaves false steps in formation energy from one lanthanide to the next. The energy above the hull mostly cancels these steps. A frozen 4f shell overstates the lanthanides' contraction. In our r²SCAN tests against measured cells, insulators' volumes were typically 2% too large with Pr or Nd and 1 to 2% too small with Dy to Tm, against 0.5% too large with Y, La or Lu. Tm's empty 4f level may really lie below the conduction band, and narrow the gap.", "The gap in r²SCAN is usually too narrow, unless a real 4f level lies inside it.", "Its values with spin–orbit coupling are our DFT code's without it, plus the changes that VASP finds in r²SCAN, since our DFT code can't add it with our PAW files that hold 4f electrons in the core."], "values": {"formation_energy_eV_per_atom": -1.242, "energy_above_hull_meV_per_atom": 0, "band_gap_eV": 2.64, "gap_is_direct": false, "least_direct_gap_eV": 2.79, "density_g_per_cm3": 8.84, "volume_Å3_per_atom": 14.81, "magnetic_order_without_4f_moments": "none", "formation_energy_with_spin_orbit_eV_per_atom": -1.221, "band_gap_with_spin_orbit_eV": 2.61, "least_direct_gap_with_spin_orbit_eV": 2.75, "dimensions_of_bonding": 3, "is_polar": false, "nearest_neighbours_Å": {"W–N": 1.78, "Tm–N": 2.25, "Er–N": 2.29}, "neighbours": {"Er": "6 N (2 at 2.29 and 4 at 2.46 Å), 2 W at 3.21 Å and 3 Tm (1 at 3.55 and 2 at 3.62 Å)", "Tm": "6 N (2 at 2.25, 2 at 2.34 and 2 at 2.40 Å), 2 Tm at 3.51 Å, 3 Er (1 at 3.55 and 2 at 3.62 Å) and 4 W (2 at 3.57 and 2 at 3.60 Å) [TmN₆ octahedron, angles 79 to 103°]", "W": "4 N at 1.78 to 1.92 Å, 1 Er at 3.21 Å, 2 W at 3.54 Å and 2 Tm at 3.57 and 3.60 Å [WN₄ tetrahedron, angles 99 to 114°]", "N1": "1 W at 1.86 Å, 1 Er at 2.29 Å and 2 Tm at 2.34 and 2.40 Å", "N2": "1 W at 1.78 Å, 1 Tm at 2.25 Å and 1 Er at 2.46 Å", "N3": "2 W at 1.87 and 1.92 Å (137° apart) and 1 Er at 2.46 Å"}, "lowest_mixture_of_other_formulas": [{"formula": "ErWN3", "space_group": "C2/c", "share_of_atoms": 0.5, "formation_energy_eV_per_atom": -1.234, "structure_is_by_analogy": true}, {"formula": "TmWN3", "space_group": "C2/c", "share_of_atoms": 0.5, "formation_energy_eV_per_atom": -1.243, "structure_is_by_analogy": true}], "energy_above_that_mixture_meV_per_atom": -3}, "structure": {"cell": {"a": 10.991, "b": 9.379, "c": 6.184, "beta": 111.72}, "sites": [["Er", "4e", 0, 0.2102, 0.25], ["Tm", "4e", 0, 0.5882, 0.25], ["W", "8f", 0.2094, 0.0913, 0.7302], ["N", "8f", 0.1096, 0.3911, 0.152], ["N", "8f", 0.1326, 0.2611, 0.6594], ["N", "8f", 0.1418, 0.0074, 0.4343]], "relaxed_in": "r²SCAN", "before_relaxation": {"source": "a calculated one from the Alexandria database", "space_group": "C2/c", "cell": {"a": 11.17, "b": 9.552, "c": 6.245, "beta": 112.5}, "sites": [["Er", "4e", 0, 0.2155, 0.25], ["Tm", "4e", 0, 0.5895, 0.25], ["W", "8f", 0.2096, 0.0897, 0.7232], ["N", "8f", 0.1092, 0.3927, 0.1536], ["N", "8f", 0.1298, 0.2574, 0.6649], ["N", "8f", 0.1439, 0.0175, 0.4187]]}}, "notes_on_the_results": {"notes": ["Through its 6 N, Er shares edges with 3 Tm and 2 W, and corners with 4 W. Through its 6 N, Tm shares edges with 3 Er and 2 Tm, and corners with 6 W. Through its 4 N, W shares an edge with 1 Er, and corners with 2 Er, 3 Tm and 2 W (W–N–W 137°).", "The formation energy is relative to hcp Er (taken without spin, though weak 5d moments would lower that metal by about 20 meV per atom in r²SCAN with 4f frozen), hcp Tm (taken without spin, though weak 5d moments would lower that metal by about 25 meV per atom in r²SCAN with 4f frozen), bcc W and N₂ molecules.", "No moments survive from a start with parallel spins.", "The band gap is indirect, from a point near k = (0, 0.12, 0) to a point near k = (0, 0.63, 0). The least direct gap lies at a point near k = (0, 0.4, 0). Here k is in the reciprocal axes of the conventional cell.", "In VASP's r²SCAN, the gap with spin–orbit coupling is 2.60 eV, against 2.64 eV without it."]}, "run_times": {"relaxation_and_ground_state": ["The learned potential PET-OMat, first guess at the structure, which DFT may not use (20 atoms): 9 s on 4 vCPUs (AMD EPYC).", "Our DFT code, r²SCAN single point (20 atoms, 32 k-points, spin-polarised): 34 s on 4 vCPUs (Intel Xeon).", "Our DFT code, r²SCAN single point (20 atoms, 120 k-points): 13 s on 16 vCPUs (Intel Xeon).", "Our DFT code, r²SCAN relaxation (20 atoms, 32 k-points, 7 steps): 6 s on 16 vCPUs (AMD EPYC).", "Our DFT code, r²SCAN single point with band energies, 3 runs (20 atoms, 36 k-points): from 5 s (bands at 51 k-points) to 7 s (bands at 89 k-points) on 16 vCPUs (AMD EPYC), summing to 18 s."]}}